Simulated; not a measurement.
{"title": "SiF₄(g) → SiF₃* + F*, at an adatom and the nearest rest atom (bare Si and bare Si) on Si(111)-2×2 with adatoms", "sort": "dissociative adsorption", "process": "epitaxy on Si from the vapour, or its doping, pretreatment or contamination", "equation": "SiF₄(g) → SiF₃* + F*", "surface": "Si(111)-2×2 with adatoms: one adatom over a second-layer atom (the T4 site) and one rest atom in each 2×2 unit, as a model of the clean face's larger reconstruction. It is clean. The site is an adatom and the nearest rest atom (Si and Si), which are bare. In the equation, * marks a group on the surface.", "molecules": ["silicon tetrafluoride"], "series": [{"series": "dissociative adsorption, as the reaction changes (crystal: Si; face: (111)-2×2 with adatoms; cover of the other sites: none; at an adatom and the nearest rest atom (bare Si and bare Si))", "what_changes": "the reaction", "here": "SiF₄(g) → SiF₃* + F*"}, {"series": "dissociative adsorption, as the crystal changes (reaction: SiF₄(g) → SiF₃* + F*; face: (111)-2×2 with adatoms; cover of the other sites: none; site: an adatom and the nearest rest atom)", "what_changes": "the crystal", "here": "Si, at an adatom and the nearest rest atom (bare Si and bare Si)"}], "method": {"slab": "The slab has 8 atomic layers, and was built at the bulk's r²SCAN+rVV10 lattice constants. Its lowest two layers are held, as is the underside's ending of H. The top's reconstruction and cover were chosen, and weren't tested against others. For this record DFT relaxed all but the 36 held atoms of the slab's 111 (Si₉₉H₁₂), in a periodic cell of 13.31 by 13.31 Å at 60° (1.54 nm²) that is 30 Å high. Any DFT that went into making the slab beforehand, as for its lattice constants, was done in our DFT code, another plane-wave PAW code.", "dft": "Plane-wave PAW DFT in VASP 6.6.1, with a cutoff of 500 eV, a 2×2 mesh of k-points shifted from Γ by 0.5 and 0.5 of a step, Gaussian smearing of 0.02 eV and a dipole correction. Each gas is one molecule in a box, at the same cutoff. The PAW datasets are VASP's F_GW_new, H_GW and Si, whose projectors are applied in real space on slabs. Structures were converged on r²SCAN+rVV10's own forces, to 0.03 eV/Å unless a doubt says otherwise, by our optimiser, in which a learned potential only chooses the next point. Each energy is then a single point from a fresh start, with its total moment held at a whole number. Where a closed shell on a slab had orbitals that polarise easily, or a narrow gap, a start with opposed moments was tried too, and a triplet if that won, if the gap was narrow or, in r²SCAN+rVV10, if one atom had filled and empty levels close together. A molecule with a small gap was tried at other total moments. Other methods began from r²SCAN+rVV10's moments, and on a slab kept an open shell's total. The lowest state is given, and that search can miss a lower one. The values in HSE06-D3(BJ), rev-vdW-DF2 and RPBE are such single points on r²SCAN+rVV10's structures, and not those methods' own minima or saddles. RPBE has no dispersion term, so can put a state that dispersion binds, as it does a large adsorbed molecule, far too high. Short launches in RPBE start each run, seed its spins, and print the charges of r²SCAN+rVV10's orbitals, which they then hold still. Their energies and forces, of which VASP can warn, aren't used.", "search": "Paths were searched with the potential PET-MAD (PET-MAD-S 1.6, learned from r²SCAN without spin), with D3(BJ) added. From 4 choices of reacting atoms it relaxed 101 poses with the bonds half made, tried to climb from 15 of them to saddles, and drove the bonds from 10 other starts, and found 10 paths, repeats included. The choices were of these sorts: SiF₃ goes to the Si adatom and F to the Si rest atom; SiF₃ goes to the Si rest atom and F to the Si adatom. 2 of the lowest paths were then tried in DFT. The record gives one that runs downhill from the gas if there is one, and otherwise the lowest, preferring those without side reactions. Each saddle has a negative curvature in DFT, and was followed down on both sides. A lower path, or another reaction altogether, may exist. Any barrier between the gas and the path's start wasn't searched for in DFT.", "zero_point_terms": "They are harmonic, from the vibrations of 16 atoms at and around the reacting bonds, with all the others held. Each is for r²SCAN+rVV10's own states, and needn't suit a method whose value is between others. DFT's are from central differences of 0.03 Å, which soften the turning of an X–H, so that a free H₂'s or HF's reads up to about 200i cm⁻¹. "}, "known_errors": ["This sort of step missed our check against measurements. Against 3 measured activation energies of hydrides' and HCl's sticking on Si(001) and Ge(001), with zero-point terms added and the lowest of our mechanisms for each, r²SCAN+rVV10 was off by 0.33 eV on average (98% of their mean size), and too low in each. On the same structures the error was 0.26 eV (77%) in HSE06-D3(BJ), 0.21 eV (62%) in rev-vdW-DF2, 0.19 eV (57%) in RPBE. An apparent activation energy of sticking is only a rough measure of the saddle's energy from the gas. These checks, and any counts of repeated searches, are from calculations in our DFT code, another code. On our DFT code's structures for 81 cases, VASP's barriers and energies differed from that code's by a mean 0.016 eV in r²SCAN+rVV10 (1.4% of their mean size), by 0.009 eV or less in HSE06-D3(BJ) and RPBE (under 1%), and by 0.031 eV in rev-vdW-DF2 (3%). In the 38 quickest of 64 cases that were repeated whole, r²SCAN+rVV10's values differed by a median 0.013 eV (1%). But three of those searches ended with another path or site, and had values up to fourfold, or 1.5 eV, apart.", "In 94 random steps of this kind, a second search with two to four times the tries found a path more than 0.1 eV lower, or one with no barrier, in 6, where barriers averaged 1.0 eV. Six slower ones hadn't ended, and neither search can find a mechanism that wasn't among its routes.", "In our DFT code, a finer k-mesh moved barriers and reaction energies by under 0.01 eV on average (under 1%), and by 0.17 eV at most.", "Energies are electronic ones, extrapolated to no smearing, with no zero-point, thermal or entropy terms and no spin–orbit coupling. They hold for this slab and coverage, and the slab's size wasn't varied for this case."], "reacting_bonds": {"site_and_mechanism": "SiF₃ goes to the Si rest atom and F to the Si adatom", "bonds_to_form": ["Si112–Si3", "F113–Si110"], "bonds_to_break": ["Si112–F113"], "bonds_free_to_break_or_stay": ["Si110–Si4"]}, "outcome": "One saddle was found on the path.", "values": [{"quantity": "barrier", "definition": "The energy of the saddle less that of the adsorbed complex. The path itself starts 0.15 eV above the latter, and no barrier between those two was calculated.", "eV": {"r²SCAN+rVV10": 0.25, "HSE06-D3(BJ)": 0.28, "rev-vdW-DF2": 0.15, "RPBE": 0.54}, "agreement": "The slab's 3 methods with dispersion span 0.13 eV, or 52% of r²SCAN+rVV10's value.", "zero_point_term_to_add_eV": {"r²SCAN+rVV10": -0.02}}, {"quantity": "saddle's energy from the gas", "definition": "The energy of the saddle less that of the reactants apart. It's negative where the saddle lies below the gas's level.", "eV": {"r²SCAN+rVV10": -0.03, "HSE06-D3(BJ)": -0.03, "rev-vdW-DF2": -0.11, "RPBE": 0.63}, "agreement": "The slab's 3 methods with dispersion agree on the sign, and span 0.08 eV.", "zero_point_term_to_add_eV": {"r²SCAN+rVV10": -0.01}}, {"quantity": "reverse barrier", "definition": "The energy of the saddle less that of the path's end.", "eV": {"r²SCAN+rVV10": 1.71, "HSE06-D3(BJ)": 1.89, "rev-vdW-DF2": 1.53, "RPBE": 1.83}, "agreement": "The slab's 3 methods with dispersion span 0.36 eV, or 21% of r²SCAN+rVV10's value.", "zero_point_term_to_add_eV": {"r²SCAN+rVV10": -0.05}}, {"quantity": "largest rise", "definition": "Each method's own largest rise from one state to a later one, between the reactants and the products, among the states that it calculated. In r²SCAN+rVV10 it's from the adsorbed complex to the saddle.", "eV": {"r²SCAN+rVV10": 0.25, "HSE06-D3(BJ)": 0.28, "rev-vdW-DF2": 0.15, "RPBE": 0.63}, "agreement": "The slab's 3 methods with dispersion span 0.13 eV, or 52% of r²SCAN+rVV10's value.", "zero_point_term_to_add_eV": {"r²SCAN+rVV10": -0.02}}, {"quantity": "adsorption energy", "definition": "The energy of the adsorbed complex less that of the reactants apart. It's negative where the gas binds, before it reacts. Only places near the reacting sites were searched.", "eV": {"r²SCAN+rVV10": -0.29, "HSE06-D3(BJ)": -0.31, "rev-vdW-DF2": -0.26, "RPBE": 0.09}, "agreement": "The slab's 3 methods with dispersion agree on the sign, and span 0.05 eV, or 17% of r²SCAN+rVV10's value. RPBE, without dispersion, has the opposite sign to r²SCAN+rVV10.", "zero_point_term_to_add_eV": {"r²SCAN+rVV10": 0.01}}, {"quantity": "reaction energy", "definition": "The energy of the path's end less that of the reactants apart. It's negative where the step releases energy. The product is the minimum in which this path ends, and may not be the lowest.", "eV": {"r²SCAN+rVV10": -1.75, "HSE06-D3(BJ)": -1.92, "rev-vdW-DF2": -1.64, "RPBE": -1.21}, "agreement": "The slab's 3 methods with dispersion agree on the sign, and span 0.28 eV, or 16% of r²SCAN+rVV10's value. RPBE, without dispersion, has the same sign as r²SCAN+rVV10.", "zero_point_term_to_add_eV": {"r²SCAN+rVV10": 0.03}}], "rate_constants": {"about": "log₁₀ of rates in s⁻¹ over one saddle at one site, by harmonic transition-state theory. Each takes its method's energies, and r²SCAN+rVV10's quantum vibrations of the atoms that the zero-point terms cover, with those under 50 cm⁻¹ raised to that. The spread is that of the methods with dispersion. It isn't the whole error, since tunnelling, other paths, anharmonic motion and the other atoms' entropy are left out. None is given where a barrier is too low for the theory, or from a molecule that the method binds by under 3kT. They haven't been checked against measurements, and aren't rates of growth or etching.", "tables": [{"of": "From the gas over the saddle. It's for a free site and an ideal gas at 1 Torr, and holds while adsorbed molecules mostly desorb again. None is given where they would mostly fill the site.", "rates": [{"celsius": 400, "log10_per_second": {"r²SCAN+rVV10": 1.7, "HSE06-D3(BJ)": 1.7, "rev-vdW-DF2": 2.3, "RPBE": -3.2}, "spread_in_decades": 0.6}, {"celsius": 600, "log10_per_second": {"r²SCAN+rVV10": 1.9, "HSE06-D3(BJ)": 1.9, "rev-vdW-DF2": 2.3, "RPBE": -2.0}, "spread_in_decades": 0.4}, {"celsius": 800, "log10_per_second": {"r²SCAN+rVV10": 2.0, "HSE06-D3(BJ)": 2.0, "rev-vdW-DF2": 2.3, "RPBE": -1.1}, "spread_in_decades": 0.3}, {"celsius": 1000, "log10_per_second": {"r²SCAN+rVV10": 2.1, "HSE06-D3(BJ)": 2.1, "rev-vdW-DF2": 2.4, "RPBE": -0.5}, "spread_in_decades": 0.3}]}, {"of": "From the adsorbed complex over the saddle. The molecule can desorb instead, so this doesn't rank gases by how readily they react.", "rates": [{"celsius": 400, "log10_per_second": {"r²SCAN+rVV10": 9.7, "HSE06-D3(BJ)": 9.5, "rev-vdW-DF2": 10.4, "RPBE": null}, "spread_in_decades": 0.9}, {"celsius": 600, "log10_per_second": {"r²SCAN+rVV10": 10.1, "HSE06-D3(BJ)": 9.9, "rev-vdW-DF2": 10.7, "RPBE": null}, "spread_in_decades": 0.8}, {"celsius": 800, "log10_per_second": {"r²SCAN+rVV10": null, "HSE06-D3(BJ)": 10.2, "rev-vdW-DF2": null, "RPBE": null}}]}, {"of": "Backwards from the path's end over the saddle.", "rates": [{"celsius": 400, "log10_per_second": {"r²SCAN+rVV10": 0.1, "HSE06-D3(BJ)": -1.3, "rev-vdW-DF2": 1.4, "RPBE": -0.8}, "spread_in_decades": 2.7}, {"celsius": 600, "log10_per_second": {"r²SCAN+rVV10": 3.0, "HSE06-D3(BJ)": 1.9, "rev-vdW-DF2": 4.0, "RPBE": 2.3}, "spread_in_decades": 2.1}, {"celsius": 800, "log10_per_second": {"r²SCAN+rVV10": 4.8, "HSE06-D3(BJ)": 4.0, "rev-vdW-DF2": 5.7, "RPBE": 4.2}, "spread_in_decades": 1.7}, {"celsius": 1000, "log10_per_second": {"r²SCAN+rVV10": 6.0, "HSE06-D3(BJ)": 5.3, "rev-vdW-DF2": 6.8, "RPBE": 5.6}, "spread_in_decades": 1.5}]}]}, "notes": ["HSE06-D3(BJ)'s exact exchange is on VASP's coarser grid (PRECFOCK = Fast). "], "states": {"about": "All of these are r²SCAN+rVV10's, unless a key names another method. An atom's number is its place in the cell, and a bonded neighbour is any atom within about 1.3 times the sum of the covalent radii, which at a saddle can be a mere contact. Energies count from the surface before the step, with any arriving gas far away. An imaginary wavenumber is from DFT's curvature along a direction that the optimiser's model gave, so its size is roughly a lower limit. A slab's gap and edges are those of the whole thin slab at its k-points, surface states and underside included, so they aren't the material's own. Those points omit Γ, so they can overstate even the slab's gap, and serve only to compare states. Where a molecule has no bound empty level, its LUMO is a state of its box. The dipole is the whole cell's, and is positive where its positive end is on top. Bader's charges are left out where their basins were doubtful, and on a slab with covalent bonds between like atoms, where their signs can mislead. Hirshfeld's are on another scale, and are usually several times smaller. ", "in_order": [{"state": "the surface before the step", "is": "a minimum", "lengths_Å": {"Si110–Si4": 2.47}, "bonded_neighbours_Å": {"Si3": "Si17 2.35, Si15 2.35, Si14 2.35", "Si4": "Si16 2.39, Si13 2.40, Si18 2.40, Si110 2.47", "Si110": "Si16 2.40, Si2 2.47, Si4 2.47, Si6 2.47"}, "hirshfeld_charges_e": {"Si3": -0.12, "Si4": 0.02, "Si110": 0.06}, "gap_eV": {"r²SCAN+rVV10": 0.78, "HSE06-D3(BJ)": 1.11}, "band_edges_from_the_vacuum_eV": {"r²SCAN+rVV10": {"highest_filled": -5.12, "lowest_empty": -4.34}, "HSE06-D3(BJ)": {"highest_filled": -5.26, "lowest_empty": -4.16}}, "dipole_e_Å": -0.23}, {"state": "the arriving gas", "is": "a molecule of SiF₄", "lengths_Å": {"Si112–F113": 1.56}, "bonded_neighbours_Å": {"Si112": "F116 1.56, F113 1.56, F114 1.56, F115 1.56", "F113": "Si112 1.56"}, "hirshfeld_charges_e": {"Si112": 0.7, "F113": -0.17}, "homo_lumo_gap_eV": {"r²SCAN+rVV10": 10.53, "HSE06-D3(BJ)": 11.53}}, {"state": "the adsorbed complex", "is": "a minimum off the path, the lowest that was found with the gas whole, which may lie at another site", "energy_eV": -0.29, "lengths_Å": {"Si112–F113": 1.57, "F113–Si10": 3.38, "F113–Si2": 3.4}, "bonded_neighbours_Å": {"Si2": "Si16 2.39, Si14 2.40, Si24 2.40, Si110 2.46", "Si10": "Si19 2.39, Si22 2.40, Si24 2.40, Si111 2.47", "Si112": "F114 1.56, F116 1.56, F115 1.56, F113 1.57", "F113": "Si112 1.57"}, "hirshfeld_charges_e": {"Si2": 0.02, "Si10": 0.02, "Si112": 0.67, "F113": -0.16}, "gap_eV": {"r²SCAN+rVV10": 0.8, "HSE06-D3(BJ)": 1.13}, "dipole_e_Å": -0.23}, {"state": "the path's start", "is": "a minimum", "energy_eV": -0.14, "lengths_Å": {"Si112–Si3": 2.4, "F113–Si110": 2.97, "Si112–F113": 1.68, "Si110–Si4": 2.49}}, {"state": "the saddle", "is": "a saddle", "energy_eV": -0.03, "lengths_Å": {"Si112–Si3": 2.38, "F113–Si110": 2.2, "Si112–F113": 1.81, "Si110–Si4": 2.68}, "angles_deg": {"F113–Si112–Si3": 87, "Si112–F113–Si110": 148, "Si4–Si110–F113": 176}, "bonded_neighbours_Å": {"Si3": "Si17 2.33, Si14 2.34, Si15 2.35, Si112 2.38", "Si4": "Si16 2.35, Si13 2.41, Si18 2.41, Si110 2.68", "Si110": "F113 2.20, Si6 2.41, Si2 2.42, Si16 2.48, Si4 2.68", "Si112": "F114 1.59, F116 1.61, F115 1.66, F113 1.81, Si3 2.38", "F113": "Si112 1.81, Si110 2.20"}, "hirshfeld_charges_e": {"Si3": -0.01, "Si4": 0.01, "Si110": 0.15, "Si112": 0.42, "F113": -0.2}, "gap_eV": {"r²SCAN+rVV10": 0.76, "HSE06-D3(BJ)": 1.08}, "dipole_e_Å": -0.79}, {"state": "the path's end", "is": "a minimum", "energy_eV": -1.75, "lengths_Å": {"Si112–Si3": 2.32, "F113–Si110": 1.6, "Si112–F113": 4.49, "Si110–Si4": 2.45}, "bonded_neighbours_Å": {"Si3": "Si112 2.32, Si15 2.34, Si17 2.34, Si14 2.34", "Si4": "Si16 2.37, Si13 2.41, Si18 2.41, Si110 2.45", "Si110": "F113 1.60, Si2 2.45, Si4 2.45, Si6 2.45, Si16 2.63", "Si112": "F116 1.58, F114 1.58, F115 1.59, Si3 2.32", "F113": "Si110 1.60"}, "hirshfeld_charges_e": {"Si3": -0.02, "Si4": 0.0, "Si110": 0.2, "Si112": 0.47, "F113": -0.19}, "gap_eV": {"r²SCAN+rVV10": 0.71, "HSE06-D3(BJ)": 1.02}, "dipole_e_Å": -0.52}]}, "structures": {"about": "Positions in Å of the reacting groups and the atoms that hold them, with the vacuum along +z. The slab is periodic in its plane, so two bonded atoms may be printed a cell apart. The minima and saddles are r²SCAN+rVV10's.", "the path's start": "Si2 8.94 0.11 17.59; Si3 5.54 1.93 17.88; Si4 12.09 1.93 17.59; Si6 8.96 3.76 17.59; Si13 13.22 -0.12 17.06; Si14 6.62 0.05 17.00; Si15 3.37 1.92 17.02; Si16 9.99 1.93 16.45; Si17 6.64 3.81 17.02; Si18 13.23 3.97 17.06; Si110 9.96 1.93 18.87; Si112 5.83 1.42 20.20; F113 7.26 2.30 20.07; F114 5.33 2.26 21.46; F115 4.37 0.60 20.06; F116 6.63 0.05 20.52", "the saddle": "Si2 8.94 0.09 17.55; Si3 5.61 1.92 17.85; Si4 12.05 1.92 17.66; Si6 8.96 3.78 17.55; Si13 13.22 -0.10 17.08; Si14 6.63 0.03 16.94; Si15 3.40 1.92 17.06; Si16 10.02 1.93 16.46; Si17 6.65 3.83 16.99; Si18 13.22 3.95 17.09; Si110 9.68 1.93 18.92; Si112 6.07 1.34 20.11; F113 7.71 2.07 19.87; F114 5.90 2.26 21.39; F115 4.55 0.67 20.20; F116 6.81 -0.08 20.34", "the path's end": "Si2 9.01 0.16 17.65; Si3 5.55 1.92 17.70; Si4 12.01 1.92 17.64; Si6 9.00 3.68 17.66; Si13 13.20 -0.10 17.07; Si14 6.69 0.01 17.01; Si15 3.32 1.92 16.99; Si16 9.99 1.92 16.41; Si17 6.69 3.84 17.01; Si18 13.20 3.94 17.08; Si110 10.00 1.92 19.04; Si112 5.54 1.89 20.02; F113 9.99 1.93 20.64; F114 5.44 3.35 20.64; F115 4.32 1.07 20.61; F116 6.85 1.23 20.61"}, "run_times": ["relaxations with the learned potential PET-MAD and D3(BJ) (111 atoms): 51 s on 8 vCPUs (AMD EPYC).", "search for the step's paths with the learned potential PET-MAD and D3(BJ) (116 atoms): 1,405 s on 16 vCPUs (Intel Xeon).", "r²SCAN+rVV10 relaxation in VASP, with the learned potential PET-MAD choosing the steps, 3 runs (111 to 116 atoms): 1,568 to 3,026 s each on 32 vCPUs (AMD EPYC, Intel Xeon).", "r²SCAN+rVV10 single point in VASP, after a rough start in RPBE, 6 runs (111 to 116 atoms): 577 to 1,084 s each on 32 vCPUs (AMD EPYC, Intel Xeon).", "r²SCAN+rVV10 relaxation of a molecule in VASP, with the learned potential PET-MAD choosing the steps (5 atoms): 482 s on 8 vCPUs (Intel Xeon).", "r²SCAN+rVV10 single point of a molecule in VASP, after a rough start in RPBE (5 atoms): 103 s on 8 vCPUs (Intel Xeon).", "r²SCAN+rVV10 search for saddles and their ends in VASP, with the learned potential PET-MAD choosing the steps (116 atoms): 9,866 s on 32 vCPUs (Intel Xeon).", "rev-vdW-DF2 single point of a molecule in VASP, after a rough start in RPBE (5 atoms): 62 s on 8 vCPUs (Intel Xeon).", "RPBE single point of a molecule in VASP, after a rough start in RPBE (5 atoms): 27 s on 8 vCPUs (AMD EPYC).", "HSE06-D3(BJ) single point of a molecule in VASP, after a rough start in RPBE (5 atoms): 43 s on 8 vCPUs (Intel Xeon).", "rev-vdW-DF2 single point in VASP, after a rough start in RPBE, 4 runs (111 to 116 atoms): 396 to 806 s each on 32 vCPUs (AMD EPYC, Intel Xeon).", "RPBE single point in VASP, after a rough start in RPBE, 4 runs (111 to 116 atoms): 174 to 297 s each on 32 vCPUs (AMD EPYC, Intel Xeon).", "HSE06-D3(BJ) single point in VASP, after a rough start in RPBE, 4 runs (111 to 116 atoms): 1,531 to 2,559 s each on 32 vCPUs (AMD EPYC, Intel Xeon).", "r²SCAN+rVV10 force constants by finite differences in VASP, 4 runs (111 to 116 atoms): 9,154 to 20,904 s each on 32 vCPUs (AMD EPYC, Intel Xeon).", "r²SCAN+rVV10 force constants by finite differences in VASP (5 atoms): 1,000 s on 8 vCPUs (AMD EPYC)."]}